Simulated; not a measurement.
{"formula": "Rb2Au3Sn2", "space_group": "P2_1/c", "property": "relaxed structure and formation energy", "method": {"name": "r²SCAN", "program": "dft", "known_error": "On alloys and other crystals with few anions or none in our tests, it missed measured formation enthalpies by 0.05 eV per atom and volumes by 1.5% on average. Its competing phases and elements may have used any of our builds. Put on one zero, their energies agreed within 0.13 meV per atom in nine of ten, but about one magnetic run in fifty ended in another state."}, "notes": ["A learned potential took the relaxation's first steps, and DFT finished it. No distortion of lower symmetry was looked for, except any that an order of spins or orbitals brings, so the crystal may be unstable against one.", "The values with spin–orbit coupling rest on a further run, with no atom moved. All the others leave it out.", "The hull is built from a list of measured and predicted phases of these elements, in the same method. Most of those were relaxed by a learned potential and then loosely by DFT, which in a few left the potential's cell as it was.", "In our tests the cohesive energies of 22 transition metals missed by 0.4 eV per atom on average, and a compound carries its elements' errors in proportion.", "The states at the Fermi level are averaged over about 0.1 eV.", "A label such as Au1 counts that element's sites, in the structure's order.", "The formation energy is relative to bcc Rb, fcc Au and grey Sn.", "Our list of phases has no other structure of this formula, so none was compared.", "r²SCAN puts grey tin, the reference for Sn, about 0.1 eV per atom too far below white tin, the metal (against the real difference in Mehl et al., arXiv:2010.07168). So a metal's formation energy can be about 0.1 eV too high for each Sn atom, as our fit to measured intermetallics also finds, with a wide scatter. That changes its energy above the hull only where elemental Sn is a competing phase."], "values": {"formation_energy_eV_per_atom": -0.328, "energy_above_hull_meV_per_atom": 33, "cohesive_energy_eV_per_atom": 2.94, "band_gap_eV": 0.0, "states_at_fermi_level_per_eV_per_atom": 0.32, "unenhanced_sommerfeld_coefficient_mJ_per_K2_per_mol_of_atoms": 0.76, "density_g_per_cm3": 6.95, "volume_Å3_per_atom": 34.13, "magnetic_order": "none", "formation_energy_with_spin_orbit_eV_per_atom": -0.32, "band_gap_with_spin_orbit_eV": 0.0, "states_at_fermi_level_with_spin_orbit_per_eV_per_atom": 0.3, "dimensions_of_bonding": 3, "is_polar": false, "nearest_neighbours_Å": {"Au–Sn": 2.64, "Rb–Au": 3.46}, "neighbours": {"Rb": "7 Au at 3.46 to 4.39 Å, 4 Sn at 3.87 to 4.19 Å and 1 Rb at 4.25 Å [1 more Sn at 4.51 Å]", "Au1": "2 Sn at 2.64 Å (180° apart) and 4 Rb (2 at 3.46 and 2 at 3.61 Å)", "Au2": "3 Sn (1 at 2.64, 1 at 2.71 and 1 at 2.77 Å), 5 Rb at 3.59 to 4.39 Å and 4 Au (2 at 4.01, 1 at 4.08 and 1 at 4.17 Å)", "Sn": "4 Au (2 at 2.64, 1 at 2.71 and 1 at 2.77 Å), 1 Sn at 3.11 Å and 2 Rb at 3.87 and 3.99 Å [2 more Rb at 4.13 to 4.19 Å]"}, "lowest_mixture_of_other_formulas": [{"formula": "Rb4Au7Sn2", "space_group": "R-3m", "share_of_atoms": 0.531, "formation_energy_eV_per_atom": -0.388, "structure_is_from": "the Materials Project"}, {"formula": "RbAu2Sn2", "space_group": "C2/m", "share_of_atoms": 0.306, "formation_energy_eV_per_atom": -0.301, "structure_is_by_analogy": true}, {"formula": "Rb3AuSn4", "space_group": "Pmmn", "share_of_atoms": 0.163, "formation_energy_eV_per_atom": -0.392, "structure_is_from": "the Materials Project"}], "energy_above_that_mixture_meV_per_atom": 33}, "structure": {"cell": {"a": 7.424, "b": 7.634, "c": 9.097, "beta": 112.06}, "sites": [["Rb", "4e", 0.1943, 0.1034, 0.4], ["Au", "2a", 0, 0, 0], ["Au", "4e", 0.44, 0.667, 0.2819], ["Sn", "4e", 0.3511, 0.613, 0.5413]], "relaxed_in": "r²SCAN", "before_relaxation": {"source": "a calculated one from the Alexandria database", "space_group": "P2_1/c", "cell": {"a": 7.562, "b": 7.689, "c": 9.187, "beta": 110.93}, "sites": [["Rb", "4e", 0.2016, 0.1027, 0.3999], ["Au", "2a", 0, 0, 0], ["Au", "4e", 0.4383, 0.6675, 0.2833], ["Sn", "4e", 0.3497, 0.6106, 0.5442]]}}, "notes_on_the_results": {"notes": ["The relaxed crystal is itself among the listed phases, one from Alexandria.", "No lower state came from starting with parallel spins."]}, "run_times": {"relaxation_and_ground_state": ["The learned potential PET-MAD, first guess at the structure, which DFT may not use (14 atoms): 14 s on 4 vCPUs (AMD EPYC).", "r²SCAN single point, 2 runs (14 atoms): 14 s (3×3×3 k-mesh, spin-polarised) and 34 s (72 k-points, light settings) on 4 vCPUs.", "r²SCAN single point, 3 runs (14 atoms): from 7 s (72 k-points, spin-polarised, light settings) to 12 s (192 k-points) on 16 vCPUs (AMD EPYC), summing to 26 s.", "r²SCAN relaxation (14 atoms, 90 k-points, 7 steps): 63 s on 16 vCPUs (Intel Xeon).", "r²SCAN single point with band energies (14 atoms, 120 k-points, bands at 162 k-points): 17 s on 16 vCPUs (AMD EPYC).", "r²SCAN single point with density of states (14 atoms, 54 k-points, 432-point k-mesh for the density of states): 30 s on 16 vCPUs (Intel Xeon).", "r²SCAN+SOC single point with density of states (14 atoms, 54 k-points, 432-point k-mesh for the density of states): 2.5 min on 16 vCPUs (Intel Xeon).", "Together these used 81 vCPU-minutes."]}}